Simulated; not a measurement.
{"formula": "KCoUSe3", "space_group": "Cmcm", "property": "a calculation that gave no result", "of": {"calculation": "harmonic phonons", "settings": {"functional": "r2SCAN", "listed": true}}, "method": {"name": "harmonic phonons, for the crystal as relaxed in r²SCAN+rVV10", "program": "dft"}, "notes": ["The remaining notes are on the crystal's structure and ground state.", "A partly filled 5f shell has several states in r²SCAN, and a calculation can end in one that is up to 0.1 eV per atom above the lowest, with another gap and another ranking of the magnetic orders.", "The ground state's moments on uranium are the spins alone, without the orbital moments that spin–orbit coupling brings. The real moments on uranium, and their order, may be quite different, or they may vanish.", "r²SCAN puts the filled 5f levels of uranium too high and the empty ones too low, so the real gap may be much wider than r²SCAN's.", "r²SCAN+rVV10 can choose the wrong magnetic order, or give one to a crystal that really has none."], "caution": "The crystal's structure or ground state is in some doubt; see the notes after the results.", "structure": {"cell": {"a": 4.042, "b": 14.438, "c": 10.686}, "sites": [["K", "4c", 0, 0.2605, 0.25], ["Co", "4c", 0, 0.5411, 0.25], ["U", "4a", 0, 0, 0], ["Se", "4c", 0, 0.9373, 0.25], ["Se", "8f", 0, 0.3674, 0.563]], "relaxed_in": "r²SCAN+rVV10", "starting_structure": "a calculated one from the Alexandria database"}, "ground_state": {"method": "r²SCAN+rVV10", "program": "dft", "energy_above_hull_meV_per_atom": 0, "magnetic_order": "antiferromagnetic"}, "notes_on_the_results": {"notes": ["No spectrum is given, since one of its calculations didn't finish.", "The remaining notes are on the crystal's structure and ground state.", "In its magnetic order, a distortion shifts atoms by up to 0.02 Å, which is averaged out in the structure that is given.", "The ground state's band edges weren't searched for again with spin–orbit coupling, so its gap with that may be too wide."]}, "run_times": {"this_calculation": ["r²SCAN+rVV10 single point, with its SCF unconverged, 73 runs (spin-polarised): from 14 min (24 atoms, 96 k-points) to 3.5 h (48 atoms, 48 k-points) on 16 vCPUs, summing to 105 h.", "r²SCAN+rVV10 single point, 14 runs (spin-polarised): from 22 min (24 atoms, 96 k-points) to 1.7 h (48 atoms, 48 k-points) on 32 vCPUs (Intel Xeon), summing to 12 h.", "r²SCAN+rVV10 single point (48 atoms, 48 k-points, spin-polarised): 88 min on 16 vCPUs (AMD EPYC).", "r²SCAN+rVV10 single point, unfinished (48 atoms, 48 k-points, spin-polarised): 5.0 h on 16 vCPUs (Intel Xeon).", "Together these used 2159 vCPU-hours."]}}